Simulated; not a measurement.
{"formula": "HfZrAu", "space_group": "I4mm", "property": "surface energy and work function", "of": {"face": "(1 0 3)", "terminations": ["ZrAu, with Hf at 0.10 Å beneath it as cut", "Hf, with ZrAu at 0.10 Å beneath it as cut"]}, "method": {"name": "r²SCAN on a slab", "program": "dft", "known_error": "In our r²SCAN tests, work functions were 0.2 eV too low on average and up to 0.7 (37 faces of 16 crystals), and five elements' mean surface energies within 21% of measurement; compounds' are untested."}, "notes": ["The surface stress is rough: in our test on one face of a metal, it went from 0.8 to 1.9 N/m with the mesh and the thickness.", "The cut breaks 12.1 Hf–Zr (3.11 to 3.76 Å), 8.0 Hf–Au (2.91 Å), 8.0 Zr–Au (3.05 Å), 4.0 Au–Au (3.26 Å), 4.0 Hf–Hf (3.26 Å) and 4.0 Zr–Zr (3.26 Å) bonds per nm², for the two new faces together.", "The slab's two sides differ, so its energy and stress are their means, and any pair of numbers is in the order of the terminations.", "The slab is bare and stoichiometric. A learned potential (PET-OMat) chose its cut and starting positions, from which r²SCAN relaxed it, with its middle held. A reconstruction may have been missed, and no other thickness was tried.", "The values leave out spin–orbit coupling."], "values": {"mean_surface_energy_J_per_m2": 1.7, "work_function_eV": [4.01, 4.02], "mean_tensile_surface_stress_averaged_over_directions_N_per_m": 2.3, "outer_atoms_move_out_from_slab_middle_A": [{"Au": -0.19, "Zr": -0.05}, {"Hf": -0.07}]}, "structure": {"cell": {"a": 3.265, "c": 11.677}, "sites": [["Hf", "2a", 0, 0, 0], ["Zr", "2a", 0, 0, 0.3218], ["Au", "2a", 0, 0, 0.6512]], "relaxed_in": "r²SCAN", "starting_structure": "a calculated one from the Open Quantum Materials Database", "slab": {"atoms": 18, "thickness_A": 15.0, "surface_cell": {"a": 3.26, "b": 7.79, "gamma": 102.1}}}, "ground_state": {"method": "r²SCAN", "program": "dft", "energy_above_hull_meV_per_atom": 0, "magnetic_order": "none"}, "run_times": {"this_property": ["The learned potential PET-OMat, first guess at the structure, which DFT may not use (3 atoms): 7 s on 4 vCPUs (AMD EPYC).", "The learned potential PET-OMat, screening and relaxations of candidate slabs, 3 runs (at most 112 atoms): from 26 s (1 face) to 91 s (13 faces) on 16 vCPUs (AMD EPYC), summing to 2.5 min.", "r²SCAN relaxation in a fixed cell, 5 runs (cell with vacuum): from 60 s (9 atoms, 144 k-points, 3 steps) to 8.6 min (18 atoms, 60 k-points, 7 steps) on 16 vCPUs, summing to 25 min.", "r²SCAN single point, 4 runs: from 82 s (9 atoms, 289 k-points, cell with vacuum) to 3.0 min (3 atoms, 3,213 k-points) on 4 vCPUs (Intel Xeon), summing to 8.8 min.", "r²SCAN single point, 5 runs: from 47 s (6 atoms, 12×12×12 k-mesh) to 2.8 min (18 atoms, 119 k-points, cell with vacuum) on 16 vCPUs (AMD EPYC), summing to 10 min.", "Together these used 11 vCPU-hours.", "These runs were for 5 cuts of its faces together."]}}